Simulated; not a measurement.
{"formula": "LaB6", "space_group": "Pm-3m", "property": "relaxed structure and ground state", "method": {"name": "AM05", "program": "VASP 6.6.1", "in_general": "The crystal is relaxed with density functional theory in VASP, a plane-wave PAW code, using AM05, a GGA functional, with spin. DFT starts from a learned potential's guess (PET-MAD or PET-OMat) where that lies near the starting structure, and from the starting structure too where the guess goes far. A few collinear magnetic orders are tried wherever a moment survives, and the relaxation keeps the starting symmetry unless such an order lowers it. All this is at 0 K, for perfectly ordered crystals, without zero-point energy, spin–orbit coupling, a Hubbard U or long-range dispersion forces. VASP gives the energies, forces and stresses, and our own optimiser moves the atoms and the cell, with the stress corrected for the finite cutoff."}, "structure": {"cell": {"a": 4.128}, "sites": [["La", "1a", 0, 0, 0], ["B", "6f", 0.1997, 0.5, 0.5]], "relaxed_in": "AM05", "starting_structure": "a measured one from the Crystallography Open Database", "before_relaxation": {"space_group": "Pm-3m", "cell": {"a": 4.157}, "sites": [["La", "1a", 0, 0, 0], ["B", "6f", 0.1985, 0.5, 0.5]]}}, "values": {"volume_Å3_per_atom": 10.05, "density_g_per_cm3": 4.81, "formation_energy_eV_per_atom": -0.557, "band_gap_eV": 0.0, "magnetic_order": "none"}, "measured": ["Measured at an unlisted temperature: a = 4.157 Å (source paper unknown; COD 2104747). The relaxed volume is 2.1% smaller. In the measured cell, the relaxed fractional coordinates put every atom within 0.01 Å of its measured place."], "notes_on_the_results": {"notes": ["Relaxed LaB₆: space group Pm-3m, 7 atoms in the primitive cell, 10.05 Å³ per atom, 4.81 g/cm³", "Neighbours: La has 24 B at 3.03 Å. B has 5 B (1 at 1.65 and 4 at 1.75 Å) and 4 La at 3.03 Å.", "Formation energy: −0.557 eV per atom, from double hcp La (space group P6_3/mmc) and α-rhombohedral B (space group R-3m).", "Magnetism: no moments survive from a start with parallel spins.", "Band gap (AM05): none, so it is a metal. The density of states at the Fermi level, averaged over about 0.1 eV, is 0.12 per eV per atom."]}, "run_times": {"this_calculation": ["VASP, AM05 single point, 2 runs (7 atoms): 13 s (54 k-points, spin-polarised, light settings) and 20 s (686 k-points) on 16 vCPUs.", "The learned potential PET-OMat, finite-difference Hessian to precondition DFT's relaxation (7 atoms): 13 s on 4 vCPUs (AMD EPYC).", "VASP, AM05 relaxation (7 atoms, 256 k-points, 4 steps): 31 s on 16 vCPUs (AMD EPYC).", "VASP, AM05 single point with band energies (7 atoms, 686 k-points, bands at 78 k-points): 21 s on 16 vCPUs (Intel Xeon).", "Together these used 24 vCPU-minutes."]}}